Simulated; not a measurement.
{"formula": "Y2CuSe4", "space_group": "P2_1/m", "property": "Bader charges", "method": {"name": "r²SCAN, with Bader's analysis of the density", "program": "our DFT code", "known_error": "In our tests on over 100 crystals, our DFT code's and VASP's mean charges of an element differed by 0.01 e in the median, and by about 0.3 e at most, in perchlorates, where our DFT code's match a calculation with all the electrons."}, "notes": ["Sites are numbered by element in the order of the structure's list, and are given only where an element's atoms differ by 0.05 e or more.", "A Bader charge is not an oxidation state: in a salt it's usually smaller, and in an alloy it also counts how the atoms share the space.", "Our own script averages the atoms' charges, and gives any maximum of the density on a bond between two like atoms of a non-metal or metalloid to those atoms.", "Electrons between the atoms, as in an electride, count as an atom's unless the density has a maximum there."], "values": {"mean_charges_e": {"Y": 1.96, "Cu": 0.34, "Se": -1.07}, "charges_of_unlike_sites_e": {"Se1": -1.17, "Se2": -1.19, "Se3": -0.95}, "mean_basin_volumes_Å3": {"Y": 15.4, "Cu": 12.9, "Se": 28.4}}, "structure": {"cell": {"a": 6.965, "b": 5.867, "c": 8.042, "beta": 106.73}, "sites": [["Y", "2e", 0.2309, 0.25, 0.4313], ["Y", "2e", 0.239, 0.25, 0.9353], ["Cu", "2e", 0.7599, 0.25, 0.3159], ["Se", "2e", 0.9308, 0.25, 0.1022], ["Se", "2e", 0.933, 0.25, 0.6141], ["Se", "4f", 0.4856, 0.5093, 0.2461]], "relaxed_in": "r²SCAN", "starting_structure": "a calculated one from the Alexandria database"}, "ground_state": {"method": "r²SCAN", "program": "our DFT code", "energy_above_hull_meV_per_atom": 86, "magnetic_order": "none"}, "run_times": {"this_property": ["Our DFT code, r²SCAN single point with Bader charges (14 atoms, 294 k-points): 19 s on 16 vCPUs (AMD EPYC)."]}}